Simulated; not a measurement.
{"formula": "Pr2Tl", "space_group": "Pmmn", "property": "magnetic moments under pressure", "method": {"name": "r²SCAN, from cells of slightly less and more volume with the shape and atoms relaxed, at 0 K", "program": "our DFT code", "known_error": "In our tests of r²SCAN on three strongly magnetic metals, the net moment's fall with pressure was within 12% of the measured one in two of them, but three times too small in YFe₂, and in 29 crystals whose d ln m/d ln V was 1 or more, another meta-GGA found no magnetic order in half, and typically differed by a factor of two in the rest; none of those tests used our PAW files with 4f in the core."}, "notes": ["The values leave out spin–orbit coupling.", "The remaining notes are on the crystal's structure and ground state.", "Pr is calculated as trivalent, with its 4f electrons held in the core, so their moment and levels are left out. Its PAW file is pslibrary's, regenerated with an added f projector that was set by agreement with VASP.", "The ground state's values with spin–orbit coupling are our DFT code's without it, plus the changes that VASP finds in r²SCAN, since our DFT code can't add it with our PAW files that hold 4f electrons in the core.", "r²SCAN can give a metal moments that are too large, or that the real one lacks, and can choose the wrong order."], "values": {"log_moment_slope_with_log_volume": 0.46, "hydrostatic_bulk_modulus_GPa": 47.2}, "structure": {"origin_choice": 2, "cell": {"a": 5.666, "b": 6.994, "c": 9.656}, "sites": [["Pr", "2a", 0.25, 0.25, 0.0733], ["Pr", "2b", 0.25, 0.75, 0.4009], ["Pr", "4e", 0.25, 0.5176, 0.736], ["Tl", "2a", 0.25, 0.25, 0.4157], ["Tl", "2b", 0.25, 0.75, 0.0739]], "relaxed_in": "r²SCAN", "starting_structure": "a calculated one from the Materials Project"}, "ground_state": {"method": "r²SCAN", "program": "our DFT code", "energy_above_hull_meV_per_atom": 0, "magnetic_order_without_4f_moments": "ferromagnetic"}, "notes_on_the_results": {"notes": ["With 2% less and more volume (steps of 0.02 in ln V), and the shape and atoms relaxed, in the same magnetic order, the pressure changes by +0.98 and −0.90 GPa, which is a bulk modulus of 47.2 GPa. Each 1% of volume changes a by 0.34%, b by 0.41% and c by 0.25%.", "The integral of the spin density's size, which is 0.38 μB per atom, changes by −0.95% when squeezed and by +0.89% when stretched, so d ln m/d ln V is 0.46. The net moment changes by −0.003 and +0.002 μB per formula unit.", "The remaining notes are on the crystal's structure and ground state.", "The crystal's relaxation began in space group P6_3/mmc with 6 atoms in the primitive cell, and didn't keep that symmetry."]}, "run_times": {"this_property": ["Our DFT code, r²SCAN relaxation in a fixed cell, 8 runs (24 atoms, 120 k-points, spin-polarised): from 58 s (1 step) to 3.3 min (5 steps) on 16 vCPUs (AMD EPYC), summing to 17 min."]}}